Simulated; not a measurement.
{"formula": "BiPt3O8", "space_group": "P6_3mc", "property": "orbital make-up of the electronic states", "method": {"name": "r²SCAN, with Löwdin's projections of the states", "program": "our DFT code", "known_error": "In our tests on 61 crystals, our DFT code and VASP agreed within 0.05 eV on a centre and 1 point on a share nine times in ten, but another choice of orbitals often changes a share by 10 to 60% of itself, and typically moves a centre by 0.1 eV, or by 0.3 for an early metal's d and 0.7 for a metal's p."}, "notes": ["Our DFT code projects the states on free atoms' orbitals, made orthogonal by Löwdin's method, and our own script averages over energy, so counts and shares are approximate.", "A shell's centre is the mean energy of the middle 80% of its filled states, over all its element's atoms, and its marks are the means around their 10% and 90% points. Its count includes its share of the bonds, so a formally empty shell has one too.", "What a shell has below the lowest energy that is counted, as in the 2s bands of N, O and F, is left out, so its count can be short.", "Energies are from the Fermi level, and states are counted down to −12 eV, or −17 for Bi 6s. A shell may have gaps between its marks, so its centre is a mean and needn't be a level. Weight in a distant band can pull a mark far out, and the centre too.", "Densities of states are of both spins, and are converged to about 5%, except beside narrow peaks and in dips. Those at the Fermi level are averaged over about 0.1 eV, so beside a steep edge they take in its tail.", "The rest of the states lies in shells that aren't named, such as most elements' outer s, or in no orbital, as between the atoms. Most metals' empty p shells aren't projected on, so their neighbours' counts and shares take in part of that weight.", "These states are calculated without spin–orbit coupling, which would split Bi 6p and Pt 5d."], "caution": "The crystal's structure or ground state is in some doubt; see the notes after the results.", "values": {"filled_shells": {"Bi 6s": {"electrons_per_atom": 1.7, "centre_eV": -9.25, "lower_mark_eV": -10.9, "upper_mark_eV": -1.9}, "Bi 6p": {"electrons_per_atom": 1.2, "centre_eV": -5.08, "lower_mark_eV": -7.7, "upper_mark_eV": -1.9}, "Pt 5d": {"electrons_per_atom": 7.6, "centre_eV": -4.49, "lower_mark_eV": -7.7, "upper_mark_eV": -1.4}, "O 2p": {"electrons_per_atom": 4.8, "centre_eV": -4.41, "lower_mark_eV": -7.5, "upper_mark_eV": -1.5}}, "states_at_the_fermi_level_per_eV_per_atom": 0.19, "mean_states_per_eV_per_atom_in_ranges_from_the_fermi_level": {"−1.5 to 0 eV": 0.4, "−0.3 to 0 eV": 0.18, "0 to 0.3 eV": 0.19, "0 to 1.5 eV": 0.11}, "shares_at_the_fermi_level_percent": {"O 2p": 59, "Pt 5d": 25, "Bi 6s": 11, "Bi 6p": 2, "the rest": 4}, "states_at_the_fermi_level_per_eV_per_atom_of_its_element": {"Bi 6s": 0.24, "Bi 6p": 0.036, "Pt 5d": 0.19, "O 2p": 0.17}}, "structure": {"cell": {"a": 6.219, "c": 9.694}, "sites": [["Bi", "2b", "1/3", "2/3", 0], ["Pt", "6c", 0.1674, 0.8326, 0.2912], ["O", "2a", 0, 0, 0.1935], ["O", "2b", "1/3", "2/3", 0.3906], ["O", "6c", 0.1463, 0.8537, 0.9027], ["O", "6c", 0.4818, 0.5182, 0.1821]], "relaxed_in": "r²SCAN", "starting_structure": "a calculated one from the Alexandria database"}, "ground_state": {"method": "r²SCAN", "program": "our DFT code", "energy_above_hull_meV_per_atom": 83, "magnetic_order": "none"}, "notes_on_the_results": {"notes": ["Within 1.5 eV of the Fermi level the density of states, per eV and atom and averaged over about 0.1 eV, is highest (1.15) at −1.30 eV. It stays above half of that from −1.53 to −1.12 eV, which reaches beyond those 1.5 eV. Unaveraged, it is under 0.002, as in a gap or a very light band, from about +0.64 to +1.29 eV.", "The remaining notes are on the crystal's structure and ground state.", "The ground state's bands, in r²SCAN, touch or overlap only slightly, and that functional can close a real gap."]}, "run_times": {"this_property": ["Our DFT code, r²SCAN single point with density of states (24 atoms, 196 k-points, 1,008-point k-mesh for the density of states): 51 s on 16 vCPUs (AMD EPYC)."]}}